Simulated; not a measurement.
{"formula": "Li2CuF6", "space_group": "Pnnm", "property": "band gap", "method": {"name": "HSE06, without phonons or spin–orbit coupling", "program": "dft", "known_error": "In our tests on 44 magnetic insulators of 3d metals, HSE06 missed the measured gap, mostly an edge of absorption, by 0.7 eV on average, and was usually too wide."}, "notes": ["Whether the gap is direct is judged in the zone of the magnetic cell, which is twice as large as the crystal's primitive cell and folds its bands.", "HSE06 can hold up moments and open a false gap in a compound of more than divalent copper that is really a metal.", "The remaining notes are on the crystal's structure and ground state.", "r²SCAN can choose the wrong magnetic order, or give one to a crystal that really has none."], "caution": "The crystal's structure or ground state is in some doubt; see the notes after the results.", "values": {"band_gap_eV": 2.17, "gap_type": "indirect, but nearly direct", "least_direct_gap_eV": 2.19, "sizes_of_the_largest_moments_within_atomic_spheres_μB": {"Cu": 0.58, "F": 0.13}}, "structure": {"cell": {"a": 4.703, "b": 4.889, "c": 8.344}, "sites": [["Li", "4e", 0, 0, 0.2073], ["Cu", "2c", 0, 0.5, 0], ["F", "4g", 0.2117, 0.2059, 0], ["F", "8h", 0.2166, 0.6671, 0.1582]], "relaxed_in": "r²SCAN", "starting_structure": "a calculated one from the Alexandria database"}, "ground_state": {"method": "r²SCAN", "program": "dft", "energy_above_hull_meV_per_atom": 24, "band_gap_eV": 0.59, "magnetic_order": "antiferromagnetic", "kind_of_order_is_decided_in_this_method": false}, "notes_on_the_results": {"notes": ["The remaining notes are on the crystal's structure and ground state.", "The crystal's relaxation began in space group P2_1/c with 18 atoms in the primitive cell, and ended within 0.03 Å of the higher symmetry of space group Pnnm.", "The magnetic order is undecided, since the lowest states are too close to rank with confidence."]}, "run_times": {"this_property": ["HSE06 single point with band energies (36 atoms, 3×3×3 k-mesh, bands at 7 k-points, spin-polarised): 59 s on 16 vCPUs (AMD EPYC)."]}}